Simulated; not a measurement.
{"formula": "C11H14AuCl4NOS", "space_group": "P-1", "property": "electric field gradients and quadrupole couplings", "method": {"name": "r²SCAN+rVV10", "program": "dft", "known_error": "These runs use's own PAW data, which differ from the ground state's."}, "notes": ["The gradients are for atoms at rest. Vzz is the tensor's principal value of largest size. A coupling is the size of eQVzz/h, for the isotope's tabulated quadrupole moment Q (Stone, IAEA, INDC(NDS)-0833, 2021). A site's number counts its element's sites in the structure's order.", "Spin–orbit coupling is left out, which can move the gradients at and beside Au. In our tests it moved some heavy elements' by next to nothing, and Bi's in Bi₂Se₃ by over half.", "Our tests had no ²H, and no ¹⁴N in a molecule. Where water or a CH₃, NH₃ or NH₄ group turns, a measured coupling is an average, and can be far smaller."], "caution": "Some of these results are doubtful; see the notes after them.", "structure": {"cell": {"a": 7.183, "b": 10.227, "c": 11.746, "alpha": 98.48, "beta": 106.91, "gamma": 105.69}, "sites": [["N", "2i", 0.0422, 0.1867, 0.3359], ["H", "2i", 0.0412, 0.4511, 0.1534], ["H", "2i", 0.0485, 0.7779, 0.7325], ["H", "2i", 0.0847, 0.6858, 0.3276], ["H", "2i", 0.1325, 0.5199, 0.7709], ["H", "2i", 0.1706, 0.2823, 0.8511], ["H", "2i", 0.2031, 0.0482, 0.8568], ["H", "2i", 0.1581, 0.7042, 0.0865], ["H", "2i", 0.2049, 0.3818, 0.4659], ["H", "2i", 0.2043, 0.4851, 1.0052], ["H", "2i", 0.2171, 0.8896, 0.9876], ["H", "2i", 0.3035, 0.8838, 0.5057], ["H", "2i", 0.4124, 0.5765, 0.9639], ["H", "2i", 0.4297, 0.7511, 0.1371], ["H", "2i", 0.4509, 0.8697, 0.9767], ["Au", "2i", 0.4879, 0.2848, 0.2618], ["C", "2i", 0.0331, 0.0484, 0.3214], ["C", "2i", 0.0733, 0.1934, 0.7745], ["C", "2i", 0.0704, 0.7883, 0.3266], ["C", "2i", 0.0939, 0.0634, 0.7787], ["C", "2i", 0.1198, 0.5806, 0.8513], ["C", "2i", 0.1751, 0.0296, 0.4231], ["C", "2i", 0.1791, 0.2705, 0.44], ["C", "2i", 0.1956, 0.8988, 0.4268], ["C", "2i", 0.2648, 0.5764, 0.9726], ["C", "2i", 0.2943, 0.8141, 0.9713], ["C", "2i", 0.2902, 0.7147, 0.0559], ["O", "2i", 0.1857, 0.7259, 0.8471], ["S", "2i", 0.311, 0.188, 0.5312], ["Cl", "2i", 0.2096, 0.1989, 0.0828], ["Cl", "2i", 0.2308, 0.6249, 0.5595], ["Cl", "2i", 0.4708, 0.5073, 0.269], ["Cl", "2i", 0.4989, 0.9388, 0.7441]], "relaxed_in": "r²SCAN+rVV10", "starting_structure": "a measured one from the Crystallography Open Database"}, "values": {"sites": {"N": {"Vzz_1e21_V_per_m2": 2.79, "asymmetry": 0.44, "isotope": "14N", "quadrupole_coupling_size_MHz": 1.38, "highest_NQR_line_MHz": 1.19}, "H1": {"Vzz_1e21_V_per_m2": 2.49, "asymmetry": 0.06, "isotope": "2H", "quadrupole_coupling_size_MHz": 0.172, "highest_NQR_line_MHz": 0.132}, "H2": {"Vzz_1e21_V_per_m2": 1.95, "asymmetry": 0.24, "isotope": "2H", "quadrupole_coupling_size_MHz": 0.135, "highest_NQR_line_MHz": 0.109}, "H3": {"Vzz_1e21_V_per_m2": 2.77, "asymmetry": 0.06, "isotope": "2H", "quadrupole_coupling_size_MHz": 0.191, "highest_NQR_line_MHz": 0.147}, "H4": {"Vzz_1e21_V_per_m2": 2.58, "asymmetry": 0.08, "isotope": "2H", "quadrupole_coupling_size_MHz": 0.178, "highest_NQR_line_MHz": 0.137}, "H5": {"Vzz_1e21_V_per_m2": 2.75, "asymmetry": 0.06, "isotope": "2H", "quadrupole_coupling_size_MHz": 0.19, "highest_NQR_line_MHz": 0.146}, "H6": {"Vzz_1e21_V_per_m2": 2.77, "asymmetry": 0.07, "isotope": "2H", "quadrupole_coupling_size_MHz": 0.191, "highest_NQR_line_MHz": 0.147}, "H7": {"Vzz_1e21_V_per_m2": 2.65, "asymmetry": 0.01, "isotope": "2H", "quadrupole_coupling_size_MHz": 0.183, "highest_NQR_line_MHz": 0.138}, "H8": {"Vzz_1e21_V_per_m2": 2.54, "asymmetry": 0.08, "isotope": "2H", "quadrupole_coupling_size_MHz": 0.175, "highest_NQR_line_MHz": 0.135}, "H9": {"Vzz_1e21_V_per_m2": 2.67, "asymmetry": 0.01, "isotope": "2H", "quadrupole_coupling_size_MHz": 0.184, "highest_NQR_line_MHz": 0.139}, "H10": {"Vzz_1e21_V_per_m2": 2.57, "asymmetry": 0.06, "isotope": "2H", "quadrupole_coupling_size_MHz": 0.178, "highest_NQR_line_MHz": 0.136}, "H11": {"Vzz_1e21_V_per_m2": 2.68, "asymmetry": 0.06, "isotope": "2H", "quadrupole_coupling_size_MHz": 0.185, "highest_NQR_line_MHz": 0.142}, "H12": {"Vzz_1e21_V_per_m2": 2.6, "asymmetry": 0.01, "isotope": "2H", "quadrupole_coupling_size_MHz": 0.18, "highest_NQR_line_MHz": 0.135}, "H13": {"Vzz_1e21_V_per_m2": 2.7, "asymmetry": 0.01, "isotope": "2H", "quadrupole_coupling_size_MHz": 0.186, "highest_NQR_line_MHz": 0.14}, "H14": {"Vzz_1e21_V_per_m2": 2.56, "asymmetry": 0.07, "isotope": "2H", "quadrupole_coupling_size_MHz": 0.177, "highest_NQR_line_MHz": 0.136}, "Au": {"Vzz_1e21_V_per_m2": 1.98, "asymmetry": 0.94, "Vzz_axis": "at 83° to its shortest bond (to Cl)", "isotope": "197Au", "quadrupole_coupling_size_MHz": 26.1, "highest_NQR_line_MHz": 14.9}, "C1": {"Vzz_1e21_V_per_m2": -2.72, "asymmetry": 0.05}, "C2": {"Vzz_1e21_V_per_m2": 3.34, "asymmetry": 0.01}, "C3": {"Vzz_1e21_V_per_m2": 3.29, "asymmetry": 0.01}, "C4": {"Vzz_1e21_V_per_m2": 2.87, "asymmetry": 0.37}, "C5": {"Vzz_1e21_V_per_m2": 4.45, "asymmetry": 0.1}, "C6": {"Vzz_1e21_V_per_m2": -2.66, "asymmetry": 0.07}, "C7": {"Vzz_1e21_V_per_m2": -3.05, "asymmetry": 0.73}, "C8": {"Vzz_1e21_V_per_m2": 3.04, "asymmetry": 0.4}, "C9": {"Vzz_1e21_V_per_m2": 0.75, "asymmetry": 0.78}, "C10": {"Vzz_1e21_V_per_m2": 4.67, "asymmetry": 0.15}, "C11": {"Vzz_1e21_V_per_m2": 0.79, "asymmetry": 0.78}, "O": {"Vzz_1e21_V_per_m2": -18.4, "asymmetry": 0.88, "isotope": "17O", "quadrupole_coupling_size_MHz": 11.4, "highest_NQR_line_MHz": 3.08}, "S": {"Vzz_1e21_V_per_m2": 16.4, "asymmetry": 0.43, "isotope": "33S", "quadrupole_coupling_size_MHz": 27.6, "highest_NQR_line_MHz": 14.2}, "Cl1": {"Vzz_1e21_V_per_m2": 29.5, "asymmetry": 0.12, "isotope": "35Cl", "quadrupole_coupling_size_MHz": 58.3, "highest_NQR_line_MHz": 29.2}, "Cl2": {"Vzz_1e21_V_per_m2": 27.8, "asymmetry": 0.11, "isotope": "35Cl", "quadrupole_coupling_size_MHz": 55.0, "highest_NQR_line_MHz": 27.5}, "Cl3": {"Vzz_1e21_V_per_m2": 28.7, "asymmetry": 0.11, "isotope": "35Cl", "quadrupole_coupling_size_MHz": 56.6, "highest_NQR_line_MHz": 28.4}, "Cl4": {"Vzz_1e21_V_per_m2": 29.4, "asymmetry": 0.09, "isotope": "35Cl", "quadrupole_coupling_size_MHz": 58.1, "highest_NQR_line_MHz": 29.1}}}, "ground_state": {"method": "r²SCAN+rVV10", "program": "dft", "energy_above_hull_meV_per_atom": 180, "magnetic_order": "none"}, "notes_on_the_results": {"notes": ["By Löwdin's projections in the DFT code, Au's d orbitals hold 9.23 electrons, and dxy + dx²−y² − (dxz + dyz)/2 − dz² is −0.53, with z along the axis of Vzz. These counts move charge from anions to cations, so they compare only between sites with like neighbours, and to about 0.03 electron. A positive imbalance makes Vzz more positive, but uneven p orbitals, which aren't counted, often outweigh it.", "The gradient at Au is less sure than the known error says. Those of linear gold(I) were 11 to 38% too small, and those of square-planar gold(III) up to 1.9 mm/s off, most of all where the measured one is near zero.", "Where the asymmetry is near 1, Vzz's sign and axis say little.", "The remaining notes are on the crystal's structure and ground state.", "In our tests on crystals of molecules, so narrow a gap in r²SCAN+rVV10 was typically 25 to 40% narrower than HSE06's."]}, "run_times": {"this_property": ["r²SCAN+rVV10 single point with electric field gradients (66 atoms, 60 k-points): 3.1 min on 4 vCPUs (Intel Xeon).", "r²SCAN+rVV10 single point (66 atoms, 60 k-points): 53 s on 16 vCPUs (AMD EPYC).", "Together these used 26 vCPU-minutes."]}}